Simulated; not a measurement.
{"formula": "Y3Ni2Cu", "space_group": "P4/mmm", "property": "electric field gradients and quadrupole couplings", "method": {"name": "r²SCAN", "program": "dft", "known_error": "In our tests on 74 crystals, 83 quadrupole couplings of various elements lay typically 10% from the measured ones, and within 25% four times in five, though small ones can be far off."}, "caution": "Some of these results are doubtful; see the notes after them.", "structure": {"cell": {"a": 3.392, "c": 10.249}, "sites": [["Y", "1a", 0, 0, 0], ["Y", "2g", 0, 0, 0.3258], ["Ni", "2h", 0.5, 0.5, 0.1632], ["Cu", "1d", 0.5, 0.5, 0.5]], "relaxed_in": "r²SCAN", "starting_structure": "a calculated one from the Alexandria database"}, "values": {"sites": null}, "ground_state": {"method": "r²SCAN", "program": "dft", "energy_above_hull_meV_per_atom": 52, "magnetic_order": "none"}, "notes_on_the_results": {"notes": ["The gradients are for atoms at rest. Vzz is the tensor's principal value of largest size, in 10²¹ V/m², and η its asymmetry. C_Q is the size of eQVzz/h, for ⁶³Cu, which has spin 3/2 and Q = −220 mb (Stone, IAEA, INDC(NDS)-0833, 2021). A site's number counts its element's sites in the structure's order. None is given as a value, since a gradient at Cu didn't settle.", "The gradient at Cu didn't settle, since its Vzz of about +0.24 changes by 0.15 on a coarser mesh of k-points.", "Vzz at other sites: Y1 +1.31, Y2 −0.95, Ni +0.01.", "At another element's site that isn't called unsure, a coarser mesh of k-points may change the gradient by up to a quarter, or by 0.04 × 10²¹ V/m² where it is small."]}, "run_times": {"this_property": ["r²SCAN single point with electric field gradients (6 atoms, 3,380 k-points): 19 s on 16 vCPUs (Intel Xeon).", "r²SCAN single point with electric field gradients (6 atoms, 1,568 k-points): 59 s on 4 vCPUs (Intel Xeon).", "Together these used 9.0 vCPU-minutes."]}}